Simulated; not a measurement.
{"formula": "CrWO3", "space_group": "P2_1/c", "property": "lattice thermal conductivity", "of": {"temperature_K": 600}, "method": {"name": "the phonons' Boltzmann equation with three-phonon, four-phonon and isotope scattering but none by spins, and wave-like tunnelling between branches, on forces from r²SCAN+U", "program": "The DFT code, phono3py 4.13 and FourPhonon 1.3, with our own scripts for the force constants", "known_error": "In our test of r²SCAN near 300 K on 44 crystals that are bonded in three dimensions, it lay typically 13% above single crystals' measured values and 50% above polycrystals', and one in ten was off by a factor of 2. None of those was a metal or a magnet, or held hydrogen."}, "notes": ["Cr and W are ordered here on sites with like surroundings, over which a real sample may mix them at random. The conductivity is the ordered model's. Scattering by disorder is left out, so the disordered alloy's may be several times lower, above all where it mixes unlike masses.", "The conductivity is a mean over directions, for the perfect lattice as it is at 0 K, whether or not that survives to this temperature.", "The force constants were fitted to the forces in 36 randomly displaced supercells, with Born charges found by perturbation theory with PBEsol+U, on the crystal as relaxed in that, with a U of 2.8 eV on Cr and 6.2 eV on W.", "The forces are those of the antiferromagnetic state that was calculated, at 0 K. Heat that the spins carry is left out, and so is their scattering of phonons. That scattering would lower the lattice's part, above all where the spins are disordered. In our test at 300 K, MnF₂, MnO and MnTe, and NiO and Fe₂O₃ with a U, came out at 0.7 to 1.4 times their measured conductivities, but Cr₂O₃ at 3.4 times.", "The strongest bonds set the cubic forces' share, which says little of a loosely held atom.", "The carriers' medians are weighted by the heat that each mode carries, and that of the free path needn't be the product of the other two. These medians follow whichever modes still carry the heat, so more scattering can raise them.", "Branches are counted from the lowest at each wavevector.", "The phonons' mesh has 315 wavevectors, and a listed mode's share of the heat is that of all its equivalent wavevectors together. The modes nearest Γ also stand for the longer waves that the mesh misses, so their shares, and those of the lowest frequencies, depend on the mesh.", "Tunnelling between branches is in the conductivity, and is left out of the shares of the heat and of the medians.", "The heat capacity and the diffusivity too are the vibrations' alone.", "Wavevectors q are in the reciprocal axes of the conventional cell.", "The values leave out spin–orbit coupling.", "The remaining notes are on the crystal's structure and ground state.", "The gap in r²SCAN+U may be too narrow, but a U on Mo or W can also open a gap in a crystal that is really a metal.", "The magnetic orders were compared without spin–orbit coupling, which is strong on W, and can change which is lowest.", "r²SCAN+U can choose the wrong magnetic order, or give one to a crystal that really has none."], "caution": "The crystal's structure or ground state is in some doubt; see the notes after the results.", "values": {"conductivity_W_per_m_K": 4.7, "conductivity_by_axis_W_per_m_K": {"a": 5.0, "b": 4.9, "c": 4.3}, "principal_conductivities_W_per_m_K": [4.2, 4.9, 5.2], "isotopically_pure_conductivity_W_per_m_K": 4.8, "conductivity_in_100_nm_grains_W_per_m_K": 3.5, "conductivity_by_axis_within_one_100_nm_grain_W_per_m_K": {"a": 3.5, "b": 3.7, "c": 3.4}, "frequency_below_which_heat_is_carried_in_100_nm_grains_cm-1": {"50%": 73, "90%": 153}, "percent_of_heat_by_the_lowest_three_branches_in_100_nm_grains": 74, "lattice_thermal_diffusivity_mm2_per_s": 1.4, "isochoric_heat_capacity_MJ_per_m3_K": 3.43, "heat_carriers": {"median_free_path_nm": 27, "median_speed_km_per_s": 3.0, "median_lifetime_ps": 7.5, "percent_of_heat_capacity_that_carries_half_the_heat": 0.83}, "frequency_below_which_heat_is_carried_cm-1": {"50%": 66, "90%": 133}, "percent_of_heat_by_frequency_cm-1": {"0 to 25": 7, "25 to 50": 27, "50 to 75": 28, "75 to 100": 19, "100 to 125": 8, "125 to 150": 4, "150 to 175": 2, "175 to 200": 1, "200 to 225": 1, "over 225": 5}, "percent_of_heat_by_branch": {"1": 32, "2": 25, "3": 24, "4": 4, "5": 3, "6": 2, "7 to 60": 11}, "modes_that_carry_the_most_heat": [{"branch": 3, "at": "q = (1/7, 0, 0)", "equivalent_wavevectors": 2, "frequency_cm-1": 48, "speed_km_per_s": 5.6, "lifetime_ps": 24, "percent_of_heat": 3.8}, {"branch": 3, "at": "q = (0, 1/9, 0)", "equivalent_wavevectors": 2, "frequency_cm-1": 44, "speed_km_per_s": 6.1, "lifetime_ps": 23, "percent_of_heat": 3.4}, {"branch": 3, "at": "q = (1/7, 1/9, 0)", "equivalent_wavevectors": 4, "frequency_cm-1": 66, "speed_km_per_s": 5.7, "lifetime_ps": 11, "percent_of_heat": 3.0}, {"branch": 1, "at": "q = (0, 0, 1/5)", "equivalent_wavevectors": 2, "frequency_cm-1": 20, "speed_km_per_s": 3.5, "lifetime_ps": 39, "percent_of_heat": 2.5}, {"branch": 1, "at": "q = (1/7, 0, 0)", "equivalent_wavevectors": 2, "frequency_cm-1": 18, "speed_km_per_s": 2.4, "lifetime_ps": 67, "percent_of_heat": 2.0}, {"branch": 2, "at": "q = (1/7, 1/9, 0)", "equivalent_wavevectors": 4, "frequency_cm-1": 36, "speed_km_per_s": 3.3, "lifetime_ps": 21, "percent_of_heat": 1.9}, {"branch": 3, "at": "q = (0, 1/9, 1/5)", "equivalent_wavevectors": 4, "frequency_cm-1": 67, "speed_km_per_s": 5.5, "lifetime_ps": 6.2, "percent_of_heat": 1.6}, {"branch": 1, "at": "q = (1/7, 1/9, −1/5)", "equivalent_wavevectors": 4, "frequency_cm-1": 34, "speed_km_per_s": 2.7, "lifetime_ps": 27, "percent_of_heat": 1.6}], "heat_capacity_weighted_anharmonic_linewidth_percent_of_frequency": 3.4, "cubic_forces_at_classical_thermal_displacements_percent_of_harmonic": 23, "four_phonon_percent_of_heat_carrying_phonons_scattering": 8, "tunnelling_percent_of_conductivity": 8}, "structure": {"cell": {"a": 5.696, "b": 5.308, "c": 7.491, "beta": 97.8}, "sites": [["Cr", "4e", 0.1031, 0.2483, 0.0734], ["W", "4e", 0.283, 0.7411, 0.2625], ["O", "4e", 0.0685, 0.0749, 0.3329], ["O", "4e", 0.2246, 0.579, 0.5112], ["O", "4e", 0.3951, 0.091, 0.6663]], "relaxed_in": "r²SCAN+U (U = 1 eV on Cr and 3 eV on W)", "starting_structure": "a calculated one from the Open Quantum Materials Database"}, "ground_state": {"method": "r²SCAN+U", "program": "dft", "energy_above_hull_meV_per_atom": 266, "magnetic_order": "antiferromagnetic"}, "notes_on_the_results": {"notes": ["The direction of the lowest principal value lies 19° from c.", "The conductivity would be 8% higher without four-phonon scattering, and unchanged in the relaxation-time approximation.", "Our own correction for the longest sound waves, which phono3py's mesh samples poorly, gives 14% of the conductivity.", "The grains' walls are taken to scatter every phonon. The conductivity in grains includes 0.37 W/(m K) of tunnelling, which was calculated again with the walls' scattering added to the modes' widths. The values by axis within one grain include tunnelling.", "Tunnelling isn't calculated again for the mean values without four-phonon scattering and with one isotope of each element, but is held at 0.36 W/(m K).", "By the fitted force constants, the lowest optical mode at Γ is 92 cm⁻¹, moving the atoms mostly along a, with 86% of its kinetic energy on W; and the lowest mode of the waves that double the cell, at q = (1/2, 0, 0), is 51 cm⁻¹, moving the atoms mostly along c, with 65% of its kinetic energy on W, 21% on Cr and 15% on O. A mode can be low because its atoms are heavy, so these shares needn't show which atom is held most loosely.", "A separate calculation of its harmonic spectrum, by frozen waves, found no imaginary mode at its own wavevectors.", "The remaining notes are on the crystal's structure and ground state.", "The crystal's relaxation began in space group R-3c with 10 atoms in the primitive cell, and didn't keep that symmetry.", "The lowest calculated mixture of competing phases rests on the fitted energy of W, with which that metal's compounds are usually off by 0.1 eV for each of its atoms, and seldom by over 0.3. Alloys and other metal-rich compounds of W are left out in r²SCAN+U, and one of them might lower the mixture.", "Against the structure on which the magnetic orders were first compared, the lowest one's relaxation strains the crystal by up to 6.2% and shifts atoms by up to 1.07 Å."]}, "run_times": {"this_property": ["Drawing of randomly displaced supercells: 3 s on 4 vCPUs (AMD EPYC).", "r²SCAN+U single point, 40 runs (spin-polarised): from 51 s (160 atoms, 4 k-points) to 6.8 min (200 atoms, 12 k-points) on 16 vCPUs (AMD EPYC), summing to 80 min.", "PBEsol+U single point, 3 runs (40 atoms, spin-polarised): from 12 s (24 k-points) to 27 s (96 k-points) on 16 vCPUs (AMD EPYC), summing to 64 s.", "PBEsol+U relaxation (40 atoms, 48 k-points, spin-polarised, 7 steps): 40 s on 16 vCPUs (AMD EPYC).", "PBEsol+U single point with band energies, 2 runs (40 atoms, 80 k-points, spin-polarised): 28 s (bands at 21 k-points) and 87 s (bands at 113 k-points) on 16 vCPUs (AMD EPYC).", "PBEsol+U DFPT permittivity and Born charges with their ground state (40 atoms, 48 k-points, further k-points of its own for the field's response, spin-polarised): 2.6 min on 16 vCPUs (AMD EPYC).", "phono3py and FourPhonon, phonon Boltzmann transport with three-phonon scattering and randomly sampled four-phonon processes, after a fit of force constants to given forces (20 atoms, 315 three-phonon q-points): 6.0 min on 16 vCPUs (AMD EPYC).", "Together these used 25 vCPU-hours."]}}